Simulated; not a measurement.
{"formula": "Ba3CaRu2O9", "space_group": "P6_3/mmc", "property": "dielectric response", "method": {"name": "r²SCAN finite displacements for the vibrations and the Born charges, by forces and Berry phases, and HSE06 perturbation theory for the electronic permittivity, at 0 K, in its magnetic order", "program": "dft", "known_error": "In our tests of this method on magnetic insulators in which HSE06 gave a value, most of them with a U, the electronic permittivity was typically 5% from the measured one (12 crystals, whose mean errors reached 10%), and the static one typically 7% (15, many measured at room temperature, whose mean errors reached 21%), but no tested crystal had a moment on a 4d or 5d metal."}, "notes": ["Perturbation theory here doesn't take r²SCAN with spin, so the electronic permittivity is HSE06's, on the same structure.", "The indices and the reflectance, at normal incidence, hold well below the gap and above the vibrations, and the polarisability is by Clausius and Mossotti's relation. A single permittivity is a mean over directions, and the single index and the reflectance follow from the mean electronic permittivity. The principal indices are listed lowest first, and the birefringence is their spread.", "Tensors have x along a and y in the plane of a and b, and a Born tensor is that of the atom at its site's listed position, with a row for each direction of the field. An element's sites are numbered in the structure's order.", "The listed frequencies are harmonic, at Γ and transverse, with each degenerate set given once, and a negative one is imaginary. Stability away from Γ wasn't calculated.", "The remaining notes are on the crystal's structure and ground state.", "r²SCAN can choose the wrong magnetic order, or give one to a crystal that really has none."], "caution": "Some of these results are doubtful; see the notes after them.", "structure": {"cell": {"a": 5.906, "c": 14.592}, "sites": [["Ba", "2b", 0, 0, 0.25], ["Ba", "4f", "1/3", "2/3", 0.0954], ["Ca", "2a", 0, 0, 0], ["Ru", "4f", "1/3", "2/3", 0.6585], ["O", "6h", 0.5155, 0.031, 0.25], ["O", "12k", 0.1779, 0.3558, 0.5896]], "relaxed_in": "r²SCAN", "starting_structure": "a measured one from the Crystallography Open Database"}, "values": {"static_permittivity": 24.0, "electronic_permittivity": 4.62, "ionic_permittivity": 19.4, "refractive_index": 2.15, "principal_refractive_indices": [2.101, 2.101, 2.241], "birefringence": 0.14, "reflectance_below_the_gap": 0.133, "electronic_polarisability_Å3_per_formula_unit": 28.8, "static_permittivity_tensor": [[20.2, 0, 0], [0, 20.2, 0], [0, 0, 31.8]], "electronic_permittivity_tensor": [[4.41, 0, 0], [0, 4.41, 0], [0, 0, 5.02]], "born_charges_e": [{"site": "Ba1", "mean": 2.64, "tensor": [[3.11, 0, 0], [0, 3.11, 0], [0, 0, 1.71]]}, {"site": "Ba2", "mean": 2.9, "tensor": [[2.86, 0, 0], [0, 2.86, 0], [0, 0, 2.98]]}, {"site": "Ca", "mean": 3.62, "tensor": [[3.51, 0, 0], [0, 3.51, 0], [0, 0, 3.85]]}, {"site": "Ru", "mean": 4.42, "tensor": [[3.9, 0, 0], [0, 3.9, 0], [0, 0, 5.47]]}, {"site": "O1", "mean": -2.17, "tensor": [[-1.32, 0, 0], [0, -2.64, 0], [0, 0, -2.56]]}, {"site": "O2", "mean": -2.4, "tensor": [[-1.56, 0, 0], [0, -3.17, -1.02], [0, -1.24, -2.46]]}], "infrared_active_frequencies_cm-1": [63, 92, 97, 104, 170, 278, 284, 297, 331, 370, 489, 496, 662, 708], "permittivity_that_each_adds": [6.21, 0.41, 0.61, 7.61, 0.06, 1.14, 1.02, 0.03, 0.38, 0.07, 0.46, 0.49, 0.73, 0.22], "other_optical_frequencies_cm-1": [-22, 34, 46, 58, 58, 70, 81, 88, 93, 94, 96, 97, 108, 132, 135, 155, 165, 168, 205, 222, 237, 237, 243, 284, 303, 309, 319, 321, 359, 359, 363, 365, 416, 416, 489, 554, 565, 568, 639, 648, 653, 764, 793, 798], "highest_polar_longitudinal_frequency_cm-1": 779}, "ground_state": {"method": "r²SCAN", "program": "dft", "energy_above_hull_meV_per_atom": 0, "magnetic_order": "antiferromagnetic"}, "notes_on_the_results": {"notes": ["Of the 19.4 that the ions add to the mean permittivity, 7.61 comes from the vibration at 104 cm⁻¹ (kinetic energy 49% Ba, 28% O and 21% Ru) and 6.21 from that at 63 cm⁻¹ (68% Ba, 15% O and 14% Ru).", "The lowest optical vibration's kinetic energy is 100% O, and the highest one's 95% O.", "The lowest frequency is too near zero to tell whether the crystal would distort, since for such a vibration a real one under 32 cm⁻¹ can't be told from an imaginary one.", "By site, the lowest vibration's kinetic energy is 73% O2 and 27% O1.", "Where the gap without exact exchange is narrow or closed, as it is here, HSE06's electronic permittivity can be far off.", "The structure's symmetry forbids piezoelectricity.", "For comparison, the crystal was relaxed again and calculated wholly in PBEsol, with a U of 3.5 eV on Ru. Its volume there is 2.0% smaller. That gives a mean electronic permittivity of 5.83 and no firm static one, with the lowest vibration at 62i cm⁻¹. That relaxation, and any run in PBEsol with phonons or Berry phases, count in this record's times, but not in its values.", "The remaining notes are on the crystal's structure and ground state.", "Without a U, the gap in r²SCAN of a compound with moments on an open d shell can be several times too narrow.", "The ground state leaves out spin–orbit coupling, which is strong on Ru, and can change or remove the moments, and with them the order and any gap."]}, "run_times": {"this_property": ["r²SCAN finite-difference Γ-point phonons with their ground state (30 atoms, 81 k-points, spin-polarised): 23 min on 16 vCPUs (AMD EPYC).", "r²SCAN single point with Berry-phase polarisation, 15 runs (30 atoms, 147 k-points, spin-polarised): 2.7 to 17 min each on 16 vCPUs, summing to 96 min.", "HSE06 single point (30 atoms, 32 k-points, spin-polarised): 1.9 min on 16 vCPUs (AMD EPYC).", "HSE06 DFPT permittivity and Born charges with their ground state (30 atoms, 32 k-points, spin-polarised): 21 min on 32 vCPUs (AMD EPYC).", "PBEsol+U single point (30 atoms, 32 k-points, spin-polarised): 31 s on 4 vCPUs (AMD EPYC).", "PBEsol+U single point (30 atoms, 147 k-points, spin-polarised): 28 s on 16 vCPUs (AMD EPYC).", "PBEsol+U relaxation (30 atoms, 32 k-points, spin-polarised, 6 steps): 23 s on 16 vCPUs (AMD EPYC).", "PBEsol+U single point with band energies, 2 runs (30 atoms, 147 k-points, spin-polarised): 35 s (bands at 17 k-points) and 49 s (bands at 41 k-points) on 16 vCPUs (AMD EPYC).", "PBEsol+U DFPT Γ-point phonons, permittivity and Born charges with their ground state (30 atoms, 81 k-points, 160-point k-mesh for the field's response in a reduced basis, spin-polarised): 31 min on 32 vCPUs (AMD EPYC).", "Together these used 60 vCPU-hours."]}}